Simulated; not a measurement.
{"formula": "KBiP2S6", "space_group": "P2_1", "property": "surface energy and band edges", "of": {"face": "(1 0 -1)", "termination": "S, with 2 S at 0.25 Å beneath it as cut"}, "method": {"name": "r²SCAN on a slab, with HSE06 for the band edges that are marked so", "program": "dft", "known_error": "In our tests on ten faces, ionisation energies were on average 0.4 eV off in HSE06 and 0.8 in r²SCAN, and up to 1.1 and 1.7 too low (MgO), and seven faces' affinities 0.3 and 0.4 eV off on average, and up to 0.9 and 1.2; the surface energy is untested."}, "notes": ["The cut breaks 4.5 K–S (3.24 to 3.65 Å) and 2.3 Bi–S (3.09 Å) bonds per nm², besides 2.3 Bi–S (3.24 Å) contacts, for the two new faces together.", "The slab is bare and stoichiometric. A learned potential (PET-OMat) chose its cut and starting positions, from which r²SCAN relaxed it, with its middle held. A reconstruction may have been missed.", "The remaining notes are on the crystal's structure and ground state.", "Without spin–orbit coupling, the gap in r²SCAN of a compound of Pb, Bi or Po can be far wider than the real one, as it is in PbTe and Bi₂Te₃.", "With spin–orbit coupling a gap in r²SCAN is usually too narrow, so it needn't be nearer the real one than the gap without."], "caution": "Some of these results are doubtful; see the notes after them.", "values": {"surface_energy_J_per_m2": 0.14, "ionisation_energy_eV": 6.14, "electron_affinity_eV": 3.61, "ionisation_energy_hse06_eV": 6.54, "electron_affinity_hse06_eV": 3.46, "gap_at_face_eV": 2.53, "tensile_surface_stress_averaged_over_directions_N_per_m": 0.0, "outer_atoms_move_out_from_slab_middle_A": {"S": -0.11}}, "structure": {"cell": {"a": 6.69, "b": 7.551, "c": 9.942, "beta": 92.17}, "sites": [["K", "2a", 0.1981, 0, 0.0022], ["Bi", "2a", 0.2931, 0.7408, 0.485], ["P", "2a", 0.187, 0.2894, 0.328], ["P", "2a", 0.2977, 0.5121, 0.2013], ["S", "2a", 0.0741, 0.7033, 0.7521], ["S", "2a", 0.0901, 0.7032, 0.2291], ["S", "2a", 0.1549, 0.4026, 0.5152], ["S", "2a", 0.3265, 0.4279, 0.0159], ["S", "2a", 0.407, 0.1005, 0.3288], ["S", "2a", 0.4492, 0.0897, 0.69]], "relaxed_in": "r²SCAN", "starting_structure": "a measured one from the Crystallography Open Database", "slab": {"atoms": 60, "thickness_A": 16.9, "surface_cell": {"a": 7.55, "b": 11.77, "gamma": 90.0}}}, "ground_state": {"method": "r²SCAN", "program": "dft", "energy_above_hull_meV_per_atom": 0, "magnetic_order": "none"}, "notes_on_the_results": {"notes": ["The face is weakly bound and r²SCAN lacks long-range dispersion forces, so its surface energy may be too low.", "The values leave out spin–orbit coupling, which takes the crystal's gap from 2.53 to 1.83 eV, and can move both band edges."]}, "run_times": {"this_property": ["The learned potential PET-OMat, first guess at the structure, which DFT may not use (20 atoms): 9 s on 4 vCPUs (AMD EPYC).", "The learned potential PET-OMat, screening and relaxations of candidate slabs, 3 runs (at most 128 atoms): from 81 s (1 face) to 10 min (14 faces) on 16 vCPUs (AMD EPYC), summing to 13 min.", "r²SCAN relaxation in a fixed cell, 8 runs (cell with vacuum): from 2.0 min (40 atoms, 9 k-points, 4 steps) to 9.8 min (60 atoms, 6 k-points, 7 steps) on 16 vCPUs, summing to 38 min.", "r²SCAN single point, 8 runs (cell with vacuum): from 36 s to 84 s (both of those: 60 atoms, 9 k-points) on 16 vCPUs, summing to 7.3 min.", "r²SCAN single point, 7 runs: from 22 s (20 atoms, 3×3×3 k-mesh) to 89 s (40 atoms, 4 k-points, cell with vacuum) on 4 vCPUs, summing to 5.8 min.", "r²SCAN single point with band energies, 4 runs (60 atoms, cell with vacuum): from 3.6 min (9 k-points, bands at 16 k-points) to 6.0 min (9 k-points, bands at 14 k-points) on 16 vCPUs, summing to 20 min.", "r²SCAN single point with band energies, 2 runs (20 atoms, bands at 1 k-point): 23 s (18 k-points) and 30 s (24 k-points) on 4 vCPUs.", "HSE06 single point with band energies (20 atoms, 24 k-points, bands at 4 k-points): 2.9 min on 32 vCPUs (AMD EPYC).", "HSE06 single point, 4 runs (40 atoms, 4 k-points, cell with vacuum): 12 to 18 min each on 16 vCPUs (AMD EPYC), summing to 63 min.", "Together these used 40 vCPU-hours.", "These runs were for 4 cuts of its faces together."]}}